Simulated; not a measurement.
{"material": "amorphous Si₄₆Se₅₄", "nominal_atomic_percent": {"Se": 54.0, "Si": 46.0}, "how_its_cells_were_made": "A learned potential (a NEP) cooled 6 melts of about 100 atoms (starting temperature 1200 K) at 0.7 K/ps, under 0.3 GPa, and another, PET-MAD, annealed them. VASP, in r²SCAN+rVV10 without spin, then relaxed each glass's atoms and volume at 0 K. The melts were cooled under a load, which was chosen to bring six trial glasses near their measured densities. So fast a quench leaves more disorder than a real glass has, and the composition may really crystallise or unmix.", "cell": "Number 5 of 6. One cell's values scatter about the glass's.", "atoms_in_the_cell": {"Se": 54, "Si": 46}, "structure": {"method": "A learned potential's quench, last relaxed in r²SCAN+rVV10 by our DFT code.", "cubic_cell_side_angstrom": 14.073, "positions_angstrom": {"Se": [[3.98, 6.57, 4.42], [1.63, 8.93, 6.68], [11.89, 1.49, 13.17], [9.25, 12.93, 6.94], [8.39, 12.72, 10.94], [6.54, 0.34, 1.51], [13.93, 6.11, 10.49], [0.44, 7.44, 3.56], [7.97, 3.25, 9.99], [13.06, 1.19, 5.22], [7.92, 9.39, 13.1], [8.72, 2.33, 13.6], [7.09, 8.66, 4.86], [1.53, 12.16, 12.95], [3.19, 5.42, 9.59], [13.71, 13.88, 1.74], [1.16, 3.26, 12.0], [13.63, 11.1, 4.31], [10.92, 6.07, 8.37], [12.68, 12.78, 7.53], [5.37, 1.29, 12.15], [5.54, 3.57, 1.39], [13.11, 5.45, 0.53], [0.4, 4.42, 7.03], [9.68, 9.54, 2.49], [2.76, 1.64, 9.44], [5.1, 11.2, 0.7], [10.82, 8.02, 11.57], [4.78, 8.47, 7.7], [10.37, 11.97, 13.89], [0.65, 3.87, 3.52], [13.08, 9.04, 8.7], [6.29, 7.63, 1.46], [6.62, 12.64, 4.13], [6.89, 1.59, 6.86], [7.7, 5.78, 12.86], [3.79, 3.0, 5.42], [2.92, 1.13, 0.65], [13.08, 9.01, 0.82], [2.22, 9.06, 11.54], [5.23, 10.33, 10.9], [5.11, 13.33, 9.28], [7.98, 8.15, 9.57], [10.07, 13.18, 3.28], [12.05, 2.46, 8.49], [13.72, 0.37, 10.38], [3.05, 13.73, 3.99], [11.19, 2.64, 2.46], [11.24, 4.58, 5.3], [11.06, 4.31, 11.82], [1.78, 11.51, 9.39], [2.0, 10.47, 1.65], [10.64, 9.32, 6.13], [12.34, 11.38, 11.14]], "Si": [[13.91, 2.17, 7.12], [5.56, 3.58, 6.9], [12.76, 9.04, 10.97], [9.9, 10.84, 7.7], [0.48, 7.2, 0.24], [11.99, 11.03, 8.78], [14.02, 1.4, 12.41], [3.47, 11.62, 4.81], [6.49, 2.0, 14.0], [8.3, 11.67, 12.94], [5.83, 3.12, 10.84], [3.87, 7.97, 12.78], [6.67, 11.7, 9.75], [9.0, 9.9, 4.63], [2.95, 6.87, 0.6], [9.21, 11.68, 1.77], [1.4, 11.03, 5.77], [12.19, 4.45, 7.38], [2.33, 8.18, 4.62], [5.48, 11.88, 5.99], [4.24, 7.76, 2.43], [5.38, 13.97, 7.08], [5.75, 9.18, 13.86], [12.62, 3.15, 4.16], [3.42, 9.8, 3.29], [8.79, 3.98, 11.98], [3.47, 0.82, 5.97], [1.03, 0.08, 14.01], [12.85, 1.86, 1.13], [5.73, 8.35, 9.77], [4.07, 4.71, 14.05], [4.64, 6.63, 10.95], [8.72, 12.21, 4.84], [5.63, 5.0, 12.22], [6.36, 9.8, 6.71], [4.33, 3.35, 8.99], [0.48, 12.44, 10.97], [0.37, 7.81, 12.02], [2.21, 3.21, 14.03], [7.86, 10.13, 8.45], [1.73, 0.82, 7.52], [0.92, 12.61, 7.55], [7.12, 12.32, 0.74], [11.62, 6.11, 10.56], [0.21, 9.55, 2.71], [0.32, 3.69, 1.27]]}}, "density": {"method": "The volume that VASP's r²SCAN+rVV10 gave after the learned potential's quench.", "known_error": "It was about 4% under the measured density in 32 chalcogenide glasses and films.", "g_per_cm3": 3.31}, "thermal_conductivity": {"method": "Calculated by the harmonic theory of Allen and Feldman, in r²SCAN+rVV10 without spin, by our plane-wave PAW DFT code. That relaxed the cell's atoms again at its volume, to 0.003 eV/Å, and found its force constants by perturbation theory, at 300 eV and Γ. They were interpolated to 4×4×4 wavevectors, with the long-ranged forces of the Born charges. A mode's diffusivity sums its couplings to the others by the heat flux, and we gave that sum's delta function a Gaussian's standard deviation of 0.58 meV, which is four spacings of the lower half of the modes. The modes have Bose–Einstein statistics, and the structure is frozen at every temperature. Anharmonicity, the long free paths of sound waves, any electrons' heat and a film's interfaces are left out.", "known_error": "It usually reads low, and it failed its check on changes. For about 35 chalcogenide glasses and films at room temperature, it gave a median of about 0.75 of the measured value, and 0.6 to 1.15 for eight in ten. Most bulk selenides read about 0.7, as did Ge₂Sb₂Te₅, the best-measured film, while one laboratory's films and two Te-rich glasses mostly read high. It followed the changes among bulk Ge–Ga–Se glasses, but among like tellurides it did worse than assuming none. Other temperatures are unchecked, and many such glasses soften or crystallise below 600 K.", "at_300_k_w_per_m_k": 0.194, "along_x_y_and_z_at_300_k_w_per_m_k": [0.159, 0.181, 0.243], "by_temperature_w_per_m_k": {"100 K": 0.15, "150 K": 0.17, "200 K": 0.182, "250 K": 0.19, "300 K": 0.194, "400 K": 0.199, "500 K": 0.202, "600 K": 0.204}}, "dielectric_response": {"method": "Perturbation theory in r²SCAN+rVV10 by our DFT code, on one shifted k-point, with the ions' part from the harmonic modes at Γ. One soft mode can dominate that part in a cell.", "known_error": "These weren't checked against measurements, and defect levels in a quenched cell's gap can inflate them. In 99 chalcogenide cells the electronic constant was a median 6% above that of a method in VASP, and the static one 9%.", "electronic_dielectric_constant": 6.15, "static_dielectric_constant": 7.68, "mean_born_charges_e": {"Se": -1.25, "Si": 1.47}}, "run_times": ["r²SCAN+rVV10 relaxation, perturbation theory with a field and Allen–Feldman sums in our DFT code (100 atoms): 703 s on 16 vCPUs (AMD EPYC)."]}